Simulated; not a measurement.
{"step": "HCOOH* → HCO* + OH*", "covered_by": "CH2CHCH2*, 3 in the cell, or 2.7 a nm²", "face": "Mo(321)", "about": "Part of a network of reactions for the thermal atomic layer deposition of Mo on itself. The slab was cut from the crystal at rev-vdW-DF2's lattice (a = 3.149 Å), and is 8.2 Å thick, with its lowest 45% of atoms held. It has narrow (110) terraces, between close-packed steps. In rev-vdW-DF2's tests of this slab with Cl, CO and an adatom, a finer k-mesh than the energies' moved an energy of adsorption by up to 0.02 eV (0.9%), a wider cell (where the site was the same) by 0.010 eV (0.5%), and more held layers by 0.007 eV (0.4%), where the percentages are of those energies' mean size.", "method": "Plane-wave PAW DFT in our DFT code. rev-vdW-DF2 made the structures and vibrations, from starts that learned potentials proposed, and r²SCAN+rVV10, optB88-vdW and RPBE are single points on those structures. optB88-vdW is close kin to rev-vdW-DF2, so their agreement shows little. RPBE has no dispersion, so it binds large fragments too weakly, to the slab and to each other. A star marks what is adsorbed. Energies are electronic, with no zero-point energy unless they say so. PET-MAD ran with D3 dispersion. The slab is Mo66, with its lowest 30 atoms held, in a cell of 1.11 nm² by 25 Å, with a dipole correction. Its k-mesh is 2×2 shifted for structures and 3×3 for energies, which are extrapolated from a Gaussian smearing of 0.2 eV. Each energy had a search for lower electronic states. rev-vdW-DF2's also tested for a magnet, and the other methods have spin only where it found one. In a bond or a structure the slab's atoms are marked (s) and the layer's (l), and z is from the slab's highest atom under the layer alone. Atoms count as bonded within 1.22 times the sum of their covalent radii plus 0.1 Å, and hollows of different stacking aren't told apart. Wavenumbers are with the slab held still, so by the reduced mass the stretch of a bond to one of its atoms is too low, by up to about half where that atom is much the lighter. The layer is held still too, so the stretch of a heavy atom's bond to one of its light atoms can be several times too low. The layer's copies are spectators, and whatever the equation names is added to them. Every structure has that same count, which stay whole on the slab but are arranged anew, and its energy is taken against the layer alone, as its own search arranged it, which needn't be the lowest way. What is added can squeeze the spectators into the rest of a small cell, which can cost more than on a wide face at this coverage. Only a metal atom that is added, bare or in a complex, may bond to spectators, and not if one of its ligands is their like. Any other bond to one counts as another species, and so as another step. Whether such a layer would form, or last at a process's temperature, isn't tested here. Each reactant and product is at its lowest found, in a cell of its own with the whole layer.", "the_layer_alone_in_rev-vdW-DF2": {"copies_by_their_bonds": {"C to 1 Mo; C to 2 Mo; C to 3 Mo; H to 1 Mo (×2)": 3}}, "search": "The learned potential PET-MAD began 18 scans and 40 guesses with the bonds half made, tried tops in 112 further arrangements of the spectators, and refined the lowest. DFT tried 3 of its lowest paths, and a lower one may exist. Moves between sites, of the spectators too, are taken to be faster than the step.", "known_errors": ["Against 15 barriers of small molecules on Ru, Rh, Ir and NiAl, derived from measurements (three are those of functionals that match molecular beams, one of them RPBE), the mean absolute error was 0.41 eV (46% of the mean size) in rev-vdW-DF2, 0.50 (55%) in r²SCAN+rVV10, 0.35 (39%) in optB88-vdW and 0.16 (18%) in RPBE. On average rev-vdW-DF2 put the 7 from the gas 0.56 eV (77%) too low, the 5 splittings on the surface 0.29 eV (31%) too low and the 3 recombinations 0.28 eV (22%) too high. In rev-vdW-DF2, 29 differences between them of over 0.2 eV (0.87 on average) were 58% off, and 86% had the right sign. So rev-vdW-DF2 missed our pass mark (0.2 eV and 25%, with differences under 50% off and 85% right in sign). RPBE met it. Trends between faces are barely tested. No measured case had a halogen, a precursor or a large ligand, or was on Mo or a silicide.", "That check is of clean faces. Among spectators only two values were checked, water's binding among O on Ru and CO's barrier to burning among O on Rh (with 0.44 of a layer, against the measured 0.5), and the mean absolute error was 0.18 eV (20% of the mean size) in rev-vdW-DF2, 0.33 (37%) in r²SCAN+rVV10, 0.18 (21%) in optB88-vdW and 0.27 (30%) in RPBE. These are too few for a pass.", "A lower arrangement may exist. A fragment that is no step's reactant has seldom had such a start.", "Of 161 random states and tops on covered faces, a search twice as long from another seed found one lower by over 0.1 eV for 29 (18%), by 1.12 eV at most, and only a higher one for 25. It found one for 1 of the 2 that had none.", "In 14 random cases with no spin in the narrower cells, VASP's r²SCAN+rVV10 gave the saddles' heights over their two ends within 0.008 eV of this program's on average (1.0% of their mean size), and 0.04 eV at worst."], "outcome": "The top is a saddle that was converged on DFT's forces, with a negative curvature along its mode. DFT relaxations from its two sides gave the structures before and after it. Those could stop at 0.05 eV/Å, so either may be a shelf and no true minimum.", "top_above_the_reactants_eV": {"covered": {"rev-vdW-DF2": 0.27, "r²SCAN+rVV10": 0.29, "optB88-vdW": 0.22, "RPBE": 0.32, "range": "0.10 eV, 36% of their mean size (0.07 eV without RPBE)"}, "clean": {"rev-vdW-DF2": 0.24, "r²SCAN+rVV10": 0.25, "optB88-vdW": 0.22, "RPBE": 0.52}}, "top_above_the_free_molecule_eV": {"covered": {"rev-vdW-DF2": -1.36, "r²SCAN+rVV10": -1.59, "optB88-vdW": -1.45, "RPBE": -0.07, "range": "1.52 eV, 136% of their mean size (0.23 eV without RPBE)", "signs": "agree"}, "clean": {"rev-vdW-DF2": -1.52, "r²SCAN+rVV10": -1.8, "optB88-vdW": -1.54, "RPBE": -0.54}}, "top_above_the_products_eV": {"covered": {"rev-vdW-DF2": 1.81, "r²SCAN+rVV10": 1.88, "optB88-vdW": 1.69, "RPBE": 1.6, "range": "0.28 eV, 16% of their mean size (0.19 eV without RPBE)"}, "clean": {"rev-vdW-DF2": 2.06, "r²SCAN+rVV10": 2.23, "optB88-vdW": 2.06, "RPBE": 2.16}}, "reaction_energy_eV": {"covered": {"rev-vdW-DF2": -1.53, "r²SCAN+rVV10": -1.59, "optB88-vdW": -1.47, "RPBE": -1.28, "range": "0.31 eV, 21% of their mean size (0.12 eV without RPBE)", "signs": "agree"}, "clean": {"rev-vdW-DF2": -1.83, "r²SCAN+rVV10": -1.98, "optB88-vdW": -1.85, "RPBE": -1.63}}, "rise_of_the_top_from_the_clean_face_eV": {"rev-vdW-DF2": 0.17, "r²SCAN+rVV10": 0.21, "optB88-vdW": 0.1, "RPBE": 0.47, "range": "0.37 eV, 156% of their mean size (0.11 eV without RPBE)", "signs": "agree"}, "rates": {"about": "By transition-state theory, at kT/h over the highest in free energy of the top and the two sides, with no tunnelling, diffusion or count of equivalent paths. Where two fragments meet, a constant is per site, and is to be multiplied by both coverages. The adsorbate's atoms vibrate harmonically on a rigid slab, with imaginary modes and those under 50 cm⁻¹ raised to that, which understates the entropy of what is loosely bound. They leave out the layer's own vibrations and the entropy of its arrangements.", "°C": [200, 300, 400], "forward": {"rev-vdW-DF2_zero_point_change_to_the_top_eV": -0.03, "rev-vdW-DF2_prefactor_over_the_top_at_300_°C_per_s": "5.6e+12", "log10_rate_constant_per_s": {"rev-vdW-DF2": [10.1, 10.6, 10.9], "r²SCAN+rVV10": [9.9, 10.5, 10.8], "optB88-vdW": [10.6, 11.0, 11.3], "RPBE": [9.5, 10.1, 10.6], "range": [1.1, 0.9, 0.7], "range_without_RPBE": [0.7, 0.5, 0.5]}}, "backward": {"rev-vdW-DF2_zero_point_change_to_the_top_eV": -0.01, "rev-vdW-DF2_prefactor_over_the_top_at_300_°C_per_s": "6.5e+12", "log10_rate_constant_per_s": {"rev-vdW-DF2": [-6.3, -3.0, -0.6], "r²SCAN+rVV10": [-7.1, -3.6, -1.1], "optB88-vdW": [-5.1, -1.9, 0.3], "RPBE": [-4.2, -1.2, 0.9], "range": [2.9, 2.4, 2.0], "range_without_RPBE": [2.0, 1.7, 1.4]}}, "from_the_gas": {"about": "Of an ideal gas that is trapped at every collision, and then either leaves or takes this step, on 15 sites a nm². It assumes a free way to where the path begins, which may be a ready hole in the layer, so the real chance may be orders of magnitude lower.", "collisions_per_site_and_s_at_10_Pa": [12000.0, 11000.0, 10000.0], "log10_chance_per_collision_if_the_way_in_is_free": {"rev-vdW-DF2": [0.0, 0.0, 0.0], "r²SCAN+rVV10": [0.0, 0.0, 0.0], "optB88-vdW": [0.0, 0.0, 0.0], "RPBE": [-3.8, -3.9, -4.0], "range": [3.8, 3.9, 4.0], "range_without_RPBE": [0.0, 0.0, 0.0]}}}, "in_rev-vdW-DF2": {"apart": {"HCOOH*": "O to 3 Mo; C to 3 Mo; O to 1 Mo", "HCO*": "C to 2 Mo; O to 2 Mo", "OH*": "O to 2 Mo"}, "along_the_path": {"before": {"eV_against_the_top_on_the_structures_mesh": -0.16, "parting_C2–O4_Å": 1.51, "bonded": "O to 2 Mo; C to 1 Mo; O to 1 Mo"}, "top": {"eV_against_the_top_on_the_structures_mesh": 0.0, "parting_C2–O4_Å": 1.7, "bonded": "O to 2 Mo (×2); C to 1 Mo"}, "after": {"eV_against_the_top_on_the_structures_mesh": -1.19, "parting_C2–O4_Å": 2.91, "bonded": "O to 2 Mo; C to 2 Mo; O to 3 Mo"}}, "at_the_top": {"bonds_to_the_slab_Å": {"O1–Mo(s)": [2.16, 2.21], "C2–Mo(s)": [2.21], "O4–Mo(s)": [2.18, 2.55]}, "own_bonds_Å": {"O1–C2": 1.37, "C2–H3": 1.12, "C2–O4": 1.7, "O4–H5": 0.98}, "bader_charge_e": -1.19, "bader_charges_e": {"O1": -1.11, "C2": 0.44, "H3": 0.0, "O4": -1.06, "H5": 0.54}, "work_function_eV": {"the_layer_alone": 3.6, "with_it": 3.61}, "wavenumbers_cm-1": "302i 137 223 243 336 381 462 482 523 858 1017 1072 1230 2756 3470", "to_the_nearest_spectators_Å": ["O1–C(l) 2.83", "O1–C(l) 3.03", "H3–H(l) 3.62"], "structure_Å": "O1 0.00 0.00 1.32; C2 0.71 0.95 0.64; H3 0.85 1.85 1.28; O4 2.31 0.37 0.65; H5 2.66 0.11 1.54; Mo(s) -1.85 0.14 0.11; Mo(s) 0.32 -1.67 -0.02; Mo(s) 0.32 0.96 -1.54; Mo(s) 2.35 -0.94 -1.53; Mo(s) 3.31 1.58 -0.86; C(l) -2.71 -0.48 2.00; C(l) 1.15 -2.74 1.91; H(l) 2.96 4.51 2.55"}}, "doubts": ["The barrier to getting through the layer from the gas has no estimate here, and may be what limits this step."], "run_times": ["a search for a fragment's layers with the learned potential PET-MAD (162 atoms): 6,556 s on 16 vCPUs (AMD EPYC).", "anneals by molecular dynamics, and relaxations with a learned potential, and not DFT (90 atoms): 117 s on one shared H100.", "relaxations with a learned potential, and not DFT (90 atoms): 1 s on one shared H100.", "rev-vdW-DF2 relaxation of a slab in our DFT code, 5 runs (90 atoms): 181 to 466 s each on 16 vCPUs (Intel Xeon).", "rev-vdW-DF2 single point on a slab in our DFT code, with a search for lower electronic states, 4 runs (90 to 95 atoms): 73 to 850 s each on 16 vCPUs (AMD EPYC, Intel Xeon).", "a search for a fragment's poses with the learned potential PET-MAD (71 atoms): 361 s on 16 vCPUs (Intel Xeon).", "a search for a step's saddles with the learned potential PET-MAD, 2 runs (71 to 95 atoms): 529 to 1,246 s each on 16 vCPUs (AMD EPYC).", "a search for a fragment's poses among spectators with the learned potential PET-MAD (95 atoms): 430 s on 16 vCPUs (Intel Xeon).", "rev-vdW-DF2 search for a saddle and its ends in our DFT code, with the learned potential PET-MAD choosing the steps (95 atoms): 838 s on 16 vCPUs (AMD EPYC).", "r²SCAN+rVV10 single point on a slab in our DFT code, with a search for lower electronic states, 2 runs (90 to 95 atoms): 135 to 221 s each on 16 vCPUs (AMD EPYC, Intel Xeon).", "optB88-vdW single point on a slab in our DFT code, with a search for lower electronic states, 2 runs (90 to 95 atoms): 55 to 158 s each on 16 vCPUs (AMD EPYC, Intel Xeon).", "RPBE single point on a slab in our DFT code, with a search for lower electronic states, 2 runs (90 to 95 atoms): 47 to 177 s each on 16 vCPUs (AMD EPYC, Intel Xeon).", "rev-vdW-DF2 force constants of an adsorbate by finite differences in our DFT code (95 atoms): 519 s on 16 vCPUs (AMD EPYC)."]}